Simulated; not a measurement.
{"formula": "Li2FeBr4", "space_group": "Cmmm", "property": "electric field gradients and quadrupole couplings", "method": {"name": "r²SCAN+U (U = 2.5 eV on Fe)", "program": "dft", "known_error": "In our tests on 74 crystals, none a known magnet or with a U, 83 quadrupole couplings lay typically 10% from the measured ones, but small ones can be far off, and in four salts with nearly degenerate d orbitals Fe's Mössbauer splittings were mostly 1.6 to 3 times too large."}, "notes": ["The gradients are for atoms at rest. Vzz is the tensor's principal value of largest size. A coupling is the size of eQVzz/h, for the isotope's tabulated quadrupole moment Q (Stone, IAEA, INDC(NDS)-0833, 2021). A site's number counts its element's sites in the structure's order.", "The gradients are those of the magnetic state, whose order, uneven filling of the orbitals or slight distortion can give a site a gradient or an asymmetry that the structure's symmetry forbids. Where it makes a site's atoms differ, the largest is given. An NQR line leaves out the hyperfine field of that order, which would split it.", "The remaining notes are on the crystal's structure and ground state.", "In our tests on five chlorides and bromides, the gap in r²SCAN with a U was up to 1.5 eV too narrow.", "r²SCAN+U can choose the wrong magnetic order, or give one to a crystal that really has none."], "caution": "The crystal's structure or ground state is in some doubt; see the notes after the results.", "values": {"sites": {"Li": {"Vzz_1e21_V_per_m2": -0.024, "asymmetry": 0.25, "isotope": "7Li", "quadrupole_coupling_size_MHz": 0.023, "highest_NQR_line_MHz": 0.012}, "Fe": {"Vzz_1e21_V_per_m2": 19.2, "asymmetry": 0.02}, "Br1": {"Vzz_1e21_V_per_m2": 4.31, "asymmetry": 0.15, "Vzz_axis": "along c", "isotope": "79Br", "quadrupole_coupling_size_MHz": 32.2, "highest_NQR_line_MHz": 16.1}, "Br2": {"Vzz_1e21_V_per_m2": 6.4, "asymmetry": 0.17, "Vzz_axis": "along b (towards a neighbouring Fe)", "isotope": "79Br", "quadrupole_coupling_size_MHz": 47.8, "highest_NQR_line_MHz": 24.0}}}, "structure": {"cell": {"a": 7.832, "b": 10.814, "c": 3.877}, "sites": [["Li", "4e", 0.25, 0.25, 0], ["Fe", "2c", 0.5, 0, 0.5], ["Br", "4g", 0.2649, 0, 0], ["Br", "4j", 0, 0.2579, 0.5]], "relaxed_in": "r²SCAN+U (U = 2.5 eV on Fe)", "starting_structure": "a calculated one from the Materials Project"}, "ground_state": {"method": "r²SCAN+U", "program": "dft", "energy_above_hull_meV_per_atom": 2, "magnetic_order": "antiferromagnetic"}, "notes_on_the_results": {"notes": ["By Löwdin's projections, Br1's p orbital along the axis of Vzz holds 1.85 electrons, and the two across it 1.89 each on average; Br2's p orbital along the axis of Vzz holds 1.84 electrons, and the two across it 1.91 each on average. These counts move charge from anions to cations, so they compare only between sites with like neighbours, and to about 0.03 electron. In our tests an imbalance of under 0.2 electron followed the gradient poorly.", "The remaining notes are on the crystal's structure and ground state.", "The electrons with a U may settle in several states, and this is the lowest that a search found in this cell."]}, "run_times": {"this_property": ["r²SCAN+U single point with electric field gradients (14 atoms, 120 k-points, spin-polarised): 10 s on 16 vCPUs (AMD EPYC).", "r²SCAN+U single point (14 atoms, 120 k-points, spin-polarised): 11 s on 16 vCPUs (AMD EPYC).", "Together these used 5.6 vCPU-minutes."]}}